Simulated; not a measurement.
{"formula": "Ti6GaSb2", "space_group": "P-62m", "property": "Mössbauer parameters", "of": {"nucleus": "121Sb"}, "method": {"name": "r²SCAN", "program": "dft", "known_error": "In our tests its isomer shifts missed 16 measured ones by 0.5 mm/s on average, and its quadrupole couplings missed 83 measured ones of various elements, three of them Sb's, by 10% in the median."}, "notes": ["The parameters are for atoms at rest. Velocities are for the γ ray of 37.13 keV. The coupling is eQVzz, for the ground level's tabulated quadrupole moment Q of −543 mb (Stone, IAEA, INDC(NDS)-0833, 2021).", "The isomer shift is against InSb, from the density at the nucleus by a straight line that is fitted to the measured shifts of 16 sites. In our tests that line put InSb itself at +0.47 mm/s, and not at zero. How well it ranks similar crystals hasn't been tested.", "Spin–orbit coupling is left out, which can move the gradients at and beside Sb. In our tests it moved some heavy elements' by next to nothing, and Bi's in Bi₂Se₃ by over half."], "structure": {"cell": {"a": 7.107, "c": 3.717}, "sites": [["Ti", "3f", 0.3954, 0, 0], ["Ti", "3g", 0.7595, 0, 0.5], ["Ga", "1a", 0, 0, 0], ["Sb", "2d", "1/3", "2/3", 0.5]], "relaxed_in": "r²SCAN", "starting_structure": "a calculated one from the Open Quantum Materials Database"}, "values": {"sites": {"Sb": {"isomer_shift_mm_per_s": 2.21, "quadrupole_coupling_mm_per_s": -2.38, "Vzz_1e21_V_per_m2": 5.43, "asymmetry": 0, "Vzz_axis": "along c"}}}, "ground_state": {"method": "r²SCAN", "program": "dft", "energy_above_hull_meV_per_atom": 16, "magnetic_order": "none"}, "notes_on_the_results": {"notes": ["By Löwdin's projections, Sb's valence shell holds 1.53 s and 3.93 p electrons, of which the p orbital along the axis of Vzz holds 1.28 electrons, and the two across it 1.32 each on average. These counts move charge from anions to cations, so they compare only between sites with like neighbours, and to about 0.03 electron. In our tests an imbalance of under 0.2 electron followed the gradient poorly. In a few test crystals an s electron was worth about −19 mm/s of shift, and a p electron +1."]}, "run_times": {"this_property": ["r²SCAN single point with electric field gradients (9 atoms, 3,168 k-points): 24 s on 16 vCPUs (AMD EPYC).", "r²SCAN single point with electric field gradients (9 atoms, 1,377 k-points): 32 s on 4 vCPUs (AMD EPYC).", "r²SCAN single point (9 atoms, 637 k-points): 28 s on 4 vCPUs (AMD EPYC).", "Together these used 10 vCPU-minutes."]}}